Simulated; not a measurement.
{"step": "MoO2(CH3)Cl* → MoO2Cl* + CH3*", "face": "Mo(110)", "about": "Part of a network of reactions for the thermal atomic layer deposition of Mo on itself. The slab was cut from the crystal at rev-vdW-DF2's lattice (a = 3.149 Å), and is 6.7 Å thick, with its lowest 50% of atoms held. In rev-vdW-DF2's tests of this slab with Cl, CO and an adatom, a finer k-mesh than the energies' moved an energy of adsorption by up to 0.03 eV (1.5%), a wider cell (where the site was the same) by 0.02 eV (0.8%), and more held layers by 0.02 eV (0.9%), where the percentages are of those energies' mean size. ", "method": "Plane-wave PAW DFT in our DFT code. rev-vdW-DF2 made the structures and vibrations, from starts that learned potentials proposed, and r²SCAN+rVV10, optB88-vdW and RPBE are single points on those structures. optB88-vdW is close kin to rev-vdW-DF2, so their agreement shows little, and RPBE has no dispersion, so it binds large fragments too weakly. A star marks what is adsorbed. Each fragment is alone in its cell on a clean face, where a film that grows is crowded and rough. Energies are electronic, with no zero-point energy unless they say so. The slab is Mo64, with its lowest 32 atoms held, in a cell of 1.12 nm² by 22.5 Å, with a dipole correction. Its k-mesh is 2×2 shifted for structures and 3×3 for energies, which are extrapolated from a Gaussian smearing of 0.2 eV. Each energy had a search for lower electronic states. rev-vdW-DF2's also tested for a magnet, and the other methods have spin only where it found one. Wavenumbers are with the slab held still, so by the reduced mass the stretch of a bond to one of its atoms is too low, by up to about half where that atom is much the lighter. Reactants and products are each at their lowest found, and apart, from runs that aren't among those timed here. Atoms count as bonded within 1.22 times the sum of their covalent radii plus 0.1 Å, and hollows of different stacking aren't told apart.", "search": "The learned potential PET-MAD began 18 scans and 40 guesses with the bonds half made, and refined the lowest, which it also tried at 24 other places. Another learned potential climbed from 32 copies of the lowest tops. DFT tried 3 of the lowest paths, and a lower one may exist. Moves between sites and conformers are taken to be faster than the step. One calculator jumped between all these structures, which is the likely cause of any warning on its trajectory's energy.", "known_errors": ["Against 15 barriers of small molecules on Ru, Rh, Ir and NiAl, derived from measurements (three are those of functionals that match molecular beams, one of them RPBE), the mean absolute error was 0.41 eV (46% of the mean size) in rev-vdW-DF2, 0.50 (55%) in r²SCAN+rVV10, 0.35 (39%) in optB88-vdW and 0.16 (18%) in RPBE. On average rev-vdW-DF2 put the 7 from the gas 0.56 eV (77%) too low, the 5 splittings on the surface 0.29 eV (31%) too low and the 3 recombinations 0.28 eV (22%) too high. In rev-vdW-DF2, 29 differences between them of over 0.2 eV (0.87 on average) were 58% off, and 86% had the right sign. So rev-vdW-DF2 missed our pass mark (0.2 eV and 25%, with differences under 50% off and 85% right in sign). RPBE met it. Trends between faces are barely tested. No measured case had a halogen, a precursor or a large ligand, or was on Mo or a silicide.", "In all 26 whole reactions that were checked against tabulated enthalpies (of metal halides, carbonyls and RuO₄), all four methods put the way from the gaseous precursor to the film too far uphill, by a mean 1.6 to 1.9 eV a molecule (47% to 57% of the mean size). Their spread doesn't show this error, and how it's shared among the steps is unknown.", "A random 162 steps were searched again on PET-MAD alone, about three times as hard and from another seed. In rev-vdW-DF2 its top was over 0.1 eV lower (about 14% of a typical barrier) in 24, and that much higher in 11. Only 10 of the lower ones were converged saddles that lead to the products, and those were at most 0.5 eV lower.", "As a test of the program alone, VASP made r²SCAN+rVV10 single points on the same structures for 1099 steps of smaller fragments without spin. Its barriers differed from our DFT code's by a mean 0.004 eV (0.6% of their mean size), and by at most 0.03."], "outcome": "The top is a saddle that was converged on DFT's forces, with a negative curvature along its mode. DFT relaxations from its two sides gave the structures before and after it. Those could stop at 0.05 eV/Å, so either may be a shelf and no true minimum.", "top_above_the_reactants_eV": {"rev-vdW-DF2": 0.33, "r²SCAN+rVV10": 0.37, "optB88-vdW": 0.35, "RPBE": 0.42, "range": "0.09 eV, 24% of their mean size (0.04 eV without RPBE)"}, "reaction_energy_eV": {"rev-vdW-DF2": -0.4, "r²SCAN+rVV10": -0.41, "optB88-vdW": -0.41, "RPBE": -0.45, "range": "0.05 eV, 12% of their mean size (0.01 eV without RPBE)", "signs": "agree"}, "rates": {"about": "By transition-state theory, at kT/h over the highest in free energy of the top and the two sides, with no tunnelling, diffusion or count of equivalent paths. Where two fragments meet, a constant is per site, and is to be multiplied by both coverages. The adsorbate's atoms vibrate harmonically on a rigid slab, with imaginary modes and those under 50 cm⁻¹ raised to that, which understates the entropy of what is loosely bound.", "°C": [200, 300, 400], "forward": {"rev-vdW-DF2_zero_point_change_to_the_top_eV": -0.06, "rev-vdW-DF2_prefactor_over_the_top_at_300_°C_per_s": "5.7e+12", "log10_rate_constant_per_s": {"rev-vdW-DF2": [9.9, 10.4, 10.8], "r²SCAN+rVV10": [9.4, 10.0, 10.4], "optB88-vdW": [9.6, 10.2, 10.6], "RPBE": [8.9, 9.6, 10.1], "range": [1.0, 0.8, 0.7], "range_without_RPBE": [0.5, 0.4, 0.4]}}, "backward": {"rev-vdW-DF2_zero_point_change_to_the_top_eV": -0.03, "rev-vdW-DF2_prefactor_over_the_top_at_300_°C_per_s": "5.1e+12", "log10_rate_constant_per_s": {"rev-vdW-DF2": [5.3, 6.6, 7.5], "r²SCAN+rVV10": [4.6, 6.1, 7.1], "optB88-vdW": [4.8, 6.2, 7.2], "RPBE": [3.7, 5.3, 6.4], "range": [1.6, 1.3, 1.1], "range_without_RPBE": [0.7, 0.5, 0.4]}}}, "in_rev-vdW-DF2": {"apart": {"MoO2(CH3)Cl*": "Mo to 4 Mo; C to 1 Mo; H to 1 Mo; Cl to 3 Mo; O to 3 Mo (×2)", "MoO2Cl*": "Mo to 4 Mo; Cl to 1 Mo; O to 3 Mo (×2)", "CH3*": "C to 3 Mo"}, "along_the_path": {"before": {"eV_against_the_top_on_the_structures_mesh": -0.25, "parting_Mo1–C2_Å": 2.44, "bonded": "Mo to 4 Mo; C to 2 Mo; H to 1 Mo; Cl to 3 Mo; O to 2 Mo; O to 3 Mo"}, "top": {"eV_against_the_top_on_the_structures_mesh": 0.0, "parting_Mo1–C2_Å": 2.99, "bonded": "Mo to 4 Mo; C to 3 Mo; H to 1 Mo; Cl to 3 Mo; O to 2 Mo; O to 3 Mo"}, "after": {"eV_against_the_top_on_the_structures_mesh": -0.04, "parting_Mo1–C2_Å": 3.43, "bonded": "Mo to 4 Mo; C to 3 Mo; H to 1 Mo; Cl to 3 Mo; O to 2 Mo; O to 3 Mo"}}, "at_the_top": {"bonds_to_the_slab_Å": {"Mo1–Mo(s)": [2.4, 2.6, 2.63, 3.18], "C2–Mo(s)": [2.35, 2.38, 2.58], "H3–Mo(s)": [2.15], "Cl6–Mo(s)": [2.67, 2.69, 2.72], "O7–Mo(s)": [2.04, 2.15], "O8–Mo(s)": [2.1, 2.15, 2.19]}, "own_bonds_Å": {"C2–H3": 1.14, "C2–H4": 1.13, "C2–H5": 1.14, "Mo1–Cl6": 2.67, "Mo1–O7": 1.99, "Mo1–O8": 2.14}, "bader_charge_e": -2.45, "bader_charges_e": {"Mo1": 0.87, "C2": -0.49, "H3": 0.0, "H4": -0.02, "H5": -0.02, "Cl6": -0.63, "O7": -1.07, "O8": -1.1}, "work_function_eV": {"clean": 4.84, "with_it": 4.34}, "d_band_centre_of_the_bonded_atoms_when_clean_eV": -0.21, "largest_move_of_a_slab_atom_Å": 0.17, "wavenumbers_cm-1": "117i 96 99 131 154 196 217 222 278 318 328 358 401 421 443 471 516 640 1212 1282 1348 2563 2616 2658", "structure_Å": "Mo1 0.00 0.00 1.83; C2 2.54 1.57 1.83; H3 3.50 1.07 2.16; H4 1.85 1.25 2.65; H5 2.68 2.67 2.10; Cl6 -1.15 2.39 2.16; O7 0.68 -1.87 1.71; O8 -1.95 -0.80 1.42; Mo(s) -0.71 -1.83 0.07; Mo(s) -1.70 0.84 0.05; Mo(s) 2.00 -1.81 0.14; Mo(s) 1.20 0.94 -0.03; Mo(s) 3.86 0.77 0.06; Mo(s) 2.86 3.38 0.01; Mo(s) -2.60 3.36 0.06; Mo(s) 0.12 3.42 0.03; Mo(s) -3.43 -1.71 0.10"}}, "run_times": ["a search for a fragment's poses with the learned potential PET-MAD (72 atoms): 208 s on 16 vCPUs (AMD EPYC).", "a search for a step's saddles with the learned potential PET-MAD (72 atoms): 940 s on 16 vCPUs (Intel Xeon).", "rev-vdW-DF2 search for a saddle and its ends in our DFT code, with the learned potential PET-MAD choosing the steps, 2 runs (72 atoms): 479 to 700 s each on 16 vCPUs (AMD EPYC, Intel Xeon).", "rev-vdW-DF2 relaxation of a slab in our DFT code (64 atoms): 29 s on 16 vCPUs (AMD EPYC).", "rev-vdW-DF2 single point on a slab in our DFT code, with a search for lower electronic states, 3 runs (64 to 72 atoms): 19 to 481 s each on 16 vCPUs (AMD EPYC, Intel Xeon).", "r²SCAN+rVV10 single point on a slab in our DFT code, with a search for lower electronic states, 2 runs (64 to 72 atoms): 123 to 255 s each on 16 vCPUs (AMD EPYC).", "optB88-vdW single point on a slab in our DFT code, with a search for lower electronic states, 2 runs (64 to 72 atoms): 37 to 91 s each on 16 vCPUs (AMD EPYC).", "RPBE single point on a slab in our DFT code, with a search for lower electronic states, 2 runs (64 to 72 atoms): 32 to 146 s each on 16 vCPUs (AMD EPYC, Intel Xeon).", "searches for saddles and their ends with a learned potential, and not DFT (72 atoms): 19 s on one shared H100.", "rev-vdW-DF2 force constants of an adsorbate by finite differences in our DFT code, 2 runs (72 atoms): 334 to 627 s each on 16 vCPUs (AMD EPYC, Intel Xeon)."]}